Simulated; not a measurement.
{"formula": "Na3Fe5O9", "space_group": "C2/c", "property": "electronic permittivity and Born charges", "method": {"name": "HSE06 perturbation theory, with the ions held, on the structure from r²SCAN+U (U = 2.5 eV on Fe), in its magnetic order and averaged over that order's domains", "program": "dft", "known_error": "In our tests of HSE06 on 15 magnetic insulators, beside four in which it gave no value or didn't finish, the electronic permittivity was typically 6% from the measured one, and no crystal's mean error was much over 10%, except in two compounds of Eu, whose values were 20 and 51% too high."}, "notes": ["The indices and the reflectance, at normal incidence, hold well below the gap and above the vibrations, and the polarisability is by Clausius and Mossotti's relation. A single permittivity is a mean over directions, and the single index and the reflectance follow from the mean electronic permittivity. The principal indices are listed lowest first, and the birefringence is their spread.", "Tensors have x along a and y in the plane of a and b, and a Born tensor is that of the atom at its site's listed position, with a row for each direction of the field. An element's sites are numbered in the structure's order.", "The structure's stability wasn't tested in HSE06.", "The remaining notes are on the crystal's structure and ground state.", "A non-collinear magnetic order, of which none was calculated, may be lower.", "In our tests on oxides, the gap in r²SCAN with a U missed measured ones by 0.5 eV on average, and was about as often too wide as too narrow.", "r²SCAN+U can choose the wrong magnetic order, or give one to a crystal that really has none."], "caution": "The crystal's structure or ground state is in some doubt; see the notes after the results.", "values": {"electronic_permittivity": 3.92, "refractive_index": 1.98, "principal_refractive_indices": [1.892, 2.0, 2.048], "birefringence": 0.156, "reflectance_below_the_gap": 0.108, "electronic_polarisability_Å3_per_formula_unit": 25.3, "electronic_permittivity_tensor": [[4.15, 0, -0.08], [0, 3.58, 0], [-0.08, 0, 4.04]], "born_charges_e": [{"site": "Na1", "mean": 1.16, "tensor": [[0.99, 0, 0.01], [0, 1.34, 0], [0.04, 0, 1.14]]}, {"site": "Na2", "mean": 1.11, "tensor": [[1.05, -0.05, 0.01], [-0.15, 1.18, -0.03], [-0.03, 0.08, 1.09]]}, {"site": "Fe1", "mean": 3.8, "tensor": [[3.59, 0, 0.08], [0, 3.67, 0], [0.08, 0, 4.13]]}, {"site": "Fe2", "mean": 2.89, "tensor": [[3.52, -0.16, 0.03], [-0.35, 2.4, -0.15], [-0.26, 0.26, 2.74]]}, {"site": "Fe3", "mean": 2.9, "tensor": [[2.96, -0.02, -0.26], [-0.55, 2.54, 0.23], [0.06, -0.08, 3.21]]}, {"site": "O1", "mean": -2.07, "tensor": [[-3.18, 0, 0.23], [0, -1.9, 0], [0.39, 0, -1.14]]}, {"site": "O2", "mean": -2.33, "tensor": [[-2.06, 0.82, 0.62], [0.81, -2.32, -0.34], [0.42, -0.1, -2.59]]}, {"site": "O3", "mean": -2.14, "tensor": [[-1.64, 0.52, -0.55], [0.58, -2.09, -0.21], [-0.58, -0.49, -2.69]]}, {"site": "O4", "mean": -1.83, "tensor": [[-1.16, -0.07, 0.2], [0.07, -1.77, 0.57], [0.19, 0.71, -2.56]]}, {"site": "O5", "mean": -2.05, "tensor": [[-3.37, 0.23, -0.21], [0.76, -1.49, 0.25], [-0.05, 0.16, -1.28]]}]}, "structure": {"cell": {"a": 13.425, "b": 12.045, "c": 5.313, "beta": 89.34}, "sites": [["Na", "4e", 0, 0.0941, 0.25], ["Na", "8f", 0.2371, 0.4216, 0.7331], ["Fe", "4e", 0, 0.5654, 0.25], ["Fe", "8f", 0.1162, 0.1784, 0.7175], ["Fe", "8f", 0.1401, 0.3391, 0.2176], ["O", "4e", 0, 0.9061, 0.25], ["O", "8f", 0.0828, 0.4483, 0.4292], ["O", "8f", 0.094, 0.3163, 0.8848], ["O", "8f", 0.1354, 0.2016, 0.3737], ["O", "8f", 0.2298, 0.1078, 0.8307]], "relaxed_in": "r²SCAN+U (U = 2.5 eV on Fe)", "starting_structure": "a measured one from the Crystallography Open Database"}, "ground_state": {"method": "r²SCAN+U", "program": "dft", "energy_above_hull_meV_per_atom": 10, "magnetic_order": "antiferromagnetic"}, "notes_on_the_results": {"notes": ["The remaining notes are on the crystal's structure and ground state.", "In its magnetic order, a distortion shifts atoms by up to 0.04 Å, which is averaged out in the structure that is given."]}, "run_times": {"this_property": ["HSE06 single point (34 atoms, 12 k-points, spin-polarised): 3.2 min on 16 vCPUs (Intel Xeon).", "HSE06 DFPT permittivity and Born charges with their ground state (34 atoms, 12 k-points, further k-points of its own for the field's response, spin-polarised): 33 min on 32 vCPUs (Intel Xeon).", "Together these used 18 vCPU-hours."]}}